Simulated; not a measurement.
{"material": "amorphous SiO₂/largely crystalline HfO₂ with an oxide layer of 50% In and 50% Nb, at 10.9×10¹⁴ cations/cm²", "family": "thinner and thicker dipole layers between amorphous silica and largely crystalline hafnia", "design": {"dopant": "Nb", "codopant": "In", "share": 50, "cations": 12}, "added_cations_1e14_per_cm2": {"In": 5.44, "Nb": 5.44}, "method": "Learned potentials made this structure. NEP89 quenched the two films, and PET-MAD relaxed them, and then, with every mass set to 25 u, melted the middle of the stack at 5000 K, held it at 3200 K for 4.5 ps, cooled it to 1400 K in 9 ps and then to 100 K, and relaxed it. r²SCAN at 500 eV (PAW, Γ point, dipole correction) then relaxed it for up to 12 steps, towards 0.12 eV/Å. Atoms tagged 0 stayed where the potentials put them, and those tagged 2 moved as one body. The undoped stacks' and crystalline oxides' values were calculated beforehand in the DFT code, with the same PAW files. A threshold shift is the vacuum step of a blank, which is the same stack with a layer of HfO₂, less this stack's. The blank's layer has as many cations as this one. What HSE06 adds to the blank is taken from a blank with eight. No cell was tested for whether bonds still join the silica to the hafnia.", "check_against_measurements": "At this dose the method failed its check. With La, Al and Y, mean shifts from the blank were 0.37 V off, where predicting no shift gives 0.29, though the three came out in the measured order. From the stack with no layer, which wasn't the check's zero, they were 0.20 V off. The measured values were interpolated or scaled from other doses, and the other elements and quantities are unchecked at this one. No measured shift was compared for In. No measured shift was compared for Nb.", "limits": "There is no silicon channel, gate metal or fixed charge, and the layer was put at the interface by hand. The potentials have no explicit long-range electrostatics. PET-MAD's energies favour large dipoles more than r²SCAN's do, so it probably exaggerates differences between layers. The slab's free faces can set its gap. The melt's height is fixed by an assumed volume for each oxide, which the added thickness mostly repeats.", "note": "This is one small glass. Its step scatters from glass to glass by 0.6 to 1.2 V, depending on the layer, so only the mean of many is a prediction. A state's shares are as the DFT code divides it among the atoms, and another division would give other shares.", "zero_of_the_shifts": "The blank only adds HfO₂ to HfO₂, which should shift nothing, yet its vacuum step lies 0.41 ± 0.05 V from that of the stack with no layer, for an unknown cause. So the zero of these shifts is unsure by about that much, and those from the blank were mostly more negative than the measured ones. This layer's mean shift is negative from the blank and positive from the stack with no layer, so the calculation doesn't show which way it moves a threshold.", "threshold_shift_of_all_cells_V": {"mean": -0.185, "standard_error": 0.071, "cells": 127, "mean_from_the_stack_with_no_layer": 0.226}, "r2SCAN": {"vacuum_step_hafnia_less_silica_eV": -1.678, "slab_gap_eV": 3.226, "highest_filled_state_shares": {"O": 0.95, "Si": 0.03, "Hf": 0.0, "In": 0.01, "Nb": 0.01}, "lowest_empty_state_shares": {"O": 0.32, "Si": 0.01, "Hf": 0.01, "In": 0.07, "Nb": 0.58}, "threshold_shift_V": 0.325, "largest_force_left_eV_per_angstrom": 0.09, "dopants": {"In": {"effective_coordination_number": 5.6, "oxygen_bond_angstrom": 2.178, "share_of_its_oxygens_on_Si": 0.24, "share_of_its_oxygens_on_Hf": 0.52}, "Nb": {"effective_coordination_number": 4.85, "oxygen_bond_angstrom": 1.947, "share_of_its_oxygens_on_Si": 0.33, "share_of_its_oxygens_on_Hf": 0.43}}, "Si_O_Si_bridges": 41, "oxygens_on_one_Si": 14, "O_O_bonds": 0}, "structure_from_the_learned_potentials": {"cell_angstrom": [10.5, 10.5, 31.0], "elements": "O O O O Si Si O Si Si Si Si O O Si O O O O Si O O O Si O O O Si Si O Si Si Si Si O O O O Si O O O Si O Si O O O O Si O O O O O O Si Si O Si O O O O O Si O O O O Si O O Hf O O O O O O O O O O O O O O Hf O Hf O Hf O O Hf O O O O O Hf Hf O Hf O O O O O Hf O Hf Hf Hf O Hf O Hf O Hf O O O O O O Hf Hf Hf O Hf O O O Hf Hf Hf O O O O Hf Hf O O In O In In O O O O Nb O O O O O O In Nb O Nb O Nb O In O O O O O O Nb In O Nb O O", "tags": "111001101011111101001001001001000101011101111011100000110100111010100101112111121122211222112212121121212222222112221212121211122212112121121112111111111111111111111111111111111111", "positions_angstrom": [[2.785, 2.622, 18.216], [0.428, 4.237, 19.768], [2.431, 10.244, 17.721], [1.158, 9.436, 7.41], [10.282, 9.322, 8.216], [7.622, 7.291, 11.651], [0.582, 0.73, 14.772], [3.871, 9.848, 6.724], [2.481, 8.387, 14.675], [7.702, 5.45, 6.675], [1.903, 0.568, 13.82], [4.11, 7.157, 10.975], [5.252, 3.184, 12.757], [6.28, 1.924, 12.97], [2.785, 7.948, 13.088], [1.06, 6.426, 10.783], [6.388, 6.367, 6.476], [1.558, 0.15, 12.281], [8.786, 3.986, 9.068], [4.925, 8.612, 6.554], [10.209, 4.753, 9.157], [4.45, 1.598, 9.045], [5.206, 7.167, 7.237], [9.897, 0.979, 11.548], [5.641, 7.363, 8.802], [8.546, 9.056, 5.636], [3.939, 8.41, 12.0], [4.771, 2.083, 7.532], [7.656, 3.997, 5.941], [1.094, 4.981, 9.929], [1.164, 9.407, 5.798], [3.706, 4.853, 8.132], [9.131, 0.048, 6.039], [4.758, 5.013, 9.403], [3.899, 6.18, 7.196], [8.572, 3.331, 10.522], [9.299, 10.493, 7.668], [8.59, 1.884, 11.257], [5.787, 9.951, 9.647], [0.906, 8.163, 15.039], [9.624, 7.906, 7.755], [0.281, 10.121, 11.376], [0.158, 6.163, 13.214], [4.261, 10.463, 9.565], [3.685, 9.738, 10.986], [0.422, 7.996, 5.39], [1.381, 3.815, 10.985], [6.536, 6.303, 11.004], [5.238, 6.426, 10.057], [3.931, 3.467, 7.3], [6.352, 2.299, 7.4], [4.395, 0.877, 6.489], [0.125, 0.099, 5.332], [2.744, 9.601, 5.539], [6.129, 7.041, 15.776], [2.712, 3.926, 17.164], [9.46, 7.758, 6.12], [10.495, 8.676, 12.129], [7.792, 2.586, 6.746], [8.871, 6.288, 5.9], [7.629, 7.139, 13.276], [7.846, 2.209, 12.668], [9.051, 6.772, 11.137], [8.246, 1.367, 5.757], [6.743, 10.278, 10.888], [8.867, 2.793, 7.958], [5.911, 4.277, 19.969], [2.251, 5.004, 8.831], [7.91, 5.144, 8.281], [10.484, 7.07, 11.823], [3.472, 9.816, 8.312], [0.188, 9.65, 9.793], [1.751, 2.543, 20.297], [10.144, 9.548, 17.857], [1.387, 9.523, 25.665], [0.305, 5.927, 21.658], [8.847, 7.867, 15.998], [8.276, 2.429, 21.966], [5.449, 6.316, 21.352], [6.63, 6.025, 25.668], [8.092, 0.562, 20.087], [4.914, 1.383, 16.869], [1.702, 7.773, 23.848], [9.445, 9.528, 25.615], [9.442, 6.032, 25.622], [4.855, 9.541, 18.241], [2.962, 4.229, 20.303], [5.482, 0.776, 25.236], [4.232, 4.283, 23.655], [8.074, 6.029, 24.146], [8.072, 5.926, 18.321], [9.287, 7.551, 18.054], [4.232, 0.776, 23.65], [6.958, 4.278, 23.852], [9.565, 7.846, 21.476], [6.957, 0.777, 23.852], [2.995, 6.076, 21.958], [4.188, 6.035, 25.613], [8.251, 6.127, 21.907], [2.798, 7.768, 19.881], [5.486, 4.277, 25.24], [4.334, 0.753, 21.536], [6.956, 7.777, 23.854], [7.003, 2.533, 20.297], [1.705, 0.776, 23.848], [9.484, 0.777, 23.662], [9.444, 2.527, 25.617], [6.631, 9.527, 25.668], [1.703, 4.279, 23.842], [2.82, 9.525, 24.132], [4.189, 9.528, 25.605], [4.05, 7.862, 21.515], [6.571, 9.548, 19.442], [0.24, 0.775, 25.243], [9.483, 4.279, 23.663], [5.482, 7.776, 25.24], [0.305, 9.475, 21.228], [0.24, 4.276, 25.243], [3.381, 7.718, 15.89], [0.237, 7.774, 25.246], [3.105, 9.577, 22.096], [1.386, 6.022, 25.666], [8.447, 9.495, 22.11], [1.387, 2.529, 25.659], [2.973, 2.401, 22.002], [5.453, 9.373, 21.142], [4.498, 4.373, 21.53], [2.823, 6.027, 24.134], [8.072, 9.527, 24.144], [4.189, 2.528, 25.604], [1.818, 5.926, 19.912], [6.631, 2.527, 25.664], [5.883, 7.411, 18.626], [0.299, 2.694, 21.798], [8.074, 2.527, 24.142], [9.569, 0.664, 21.547], [2.821, 2.528, 24.13], [5.498, 2.514, 21.755], [0.168, 7.387, 19.604], [9.485, 7.774, 23.662], [2.883, 0.774, 20.085], [7.048, 6.009, 20.095], [9.207, 0.988, 18.252], [4.232, 7.775, 23.652], [2.508, 5.282, 18.027], [9.85, 9.682, 15.572], [4.07, 3.872, 16.165], [1.375, 9.45, 19.389], [10.102, 6.321, 15.273], [10.454, 2.503, 17.58], [5.527, 9.398, 15.784], [0.169, 1.119, 19.784], [2.833, 1.921, 13.882], [4.079, 3.234, 14.35], [8.416, 4.29, 20.273], [5.261, 8.542, 13.007], [5.937, 1.816, 14.553], [3.219, 4.674, 13.666], [8.103, 8.035, 19.905], [0.159, 3.125, 13.792], [9.363, 4.284, 18.074], [4.976, 8.005, 16.976], [10.468, 6.106, 17.302], [10.341, 2.699, 15.566], [8.947, 1.186, 16.063], [3.842, 0.836, 18.199], [7.461, 8.888, 11.316], [1.359, 4.43, 12.862], [7.753, 0.881, 10.307], [7.756, 9.771, 14.492], [7.526, 10.179, 17.738], [9.281, 4.25, 15.767], [5.496, 1.04, 19.66], [1.58, 3.614, 15.992], [6.6, 8.326, 14.396], [6.764, 0.704, 16.071], [2.827, 9.973, 14.572], [9.796, 4.332, 21.571], [5.952, 0.567, 12.104], [7.924, 2.583, 18.423]]}, "structure_after_r2SCAN": {"cell_angstrom": [10.5, 10.5, 31.0], "elements": "O O O O Si Si O Si Si Si Si O O Si O O O O Si O O O Si O O O Si Si O Si Si Si Si O O O O Si O O O Si O Si O O O O Si O O O O O O Si Si O Si O O O O O Si O O O O Si O O Hf O O O O O O O O O O O O O O Hf O Hf O Hf O O Hf O O O O O Hf Hf O Hf O O O O O Hf O Hf Hf Hf O Hf O Hf O Hf O O O O O O Hf Hf Hf O Hf O O O Hf Hf Hf O O O O Hf Hf O O In O In In O O O O Nb O O O O O O In Nb O Nb O Nb O In O O O O O O Nb In O Nb O O", "tags": "111001101011111101001001001001000101011101111011100000110100111010100101112111121122211222112212121121212222222112221212121211122212112121121112111111111111111111111111111111111111", "positions_angstrom": [[2.138, 2.929, 17.631], [-0.231, 4.59, 19.227], [1.814, 10.546, 17.19], [1.158, 9.436, 7.41], [10.282, 9.322, 8.216], [7.562, 7.323, 11.57], [0.217, 0.989, 14.468], [3.871, 9.848, 6.724], [2.04, 8.59, 14.412], [7.702, 5.45, 6.675], [1.608, 0.79, 13.638], [3.956, 7.179, 10.849], [4.928, 3.134, 12.31], [6.051, 2.047, 12.668], [2.566, 8.102, 12.917], [0.99, 6.566, 10.592], [6.388, 6.367, 6.476], [1.432, 0.265, 12.109], [8.786, 3.986, 9.068], [4.925, 8.612, 6.554], [10.225, 4.703, 9.162], [4.45, 1.598, 9.045], [5.206, 7.167, 7.237], [9.689, 0.938, 11.558], [5.641, 7.363, 8.802], [8.546, 9.056, 5.636], [3.791, 8.433, 11.867], [4.771, 2.083, 7.532], [7.656, 3.997, 5.941], [1.098, 5.029, 9.934], [1.164, 9.407, 5.798], [3.706, 4.853, 8.132], [9.131, 0.048, 6.039], [4.758, 5.006, 9.392], [3.899, 6.18, 7.196], [8.511, 3.37, 10.51], [9.299, 10.493, 7.668], [8.467, 1.919, 11.201], [5.732, 9.905, 9.594], [0.447, 8.418, 14.717], [9.624, 7.906, 7.755], [0.153, 10.16, 11.302], [0.073, 6.247, 13.036], [4.231, 10.489, 9.546], [3.599, 9.802, 10.937], [0.422, 7.996, 5.39], [1.391, 3.975, 11.083], [6.416, 6.342, 11.042], [5.159, 6.44, 10.039], [3.931, 3.467, 7.3], [6.352, 2.299, 7.4], [4.395, 0.877, 6.489], [0.125, 0.099, 5.332], [2.744, 9.601, 5.539], [5.695, 7.183, 15.612], [2.123, 4.265, 16.61], [9.46, 7.758, 6.12], [10.351, 8.718, 12.021], [7.792, 2.586, 6.746], [8.871, 6.288, 5.9], [7.628, 7.18, 13.206], [7.64, 2.279, 12.547], [8.959, 6.8, 10.987], [8.246, 1.367, 5.757], [6.679, 10.292, 10.814], [8.867, 2.793, 7.958], [5.24, 4.627, 19.411], [2.251, 5.004, 8.831], [7.91, 5.144, 8.281], [10.406, 7.123, 11.64], [3.472, 9.816, 8.312], [0.164, 9.703, 9.75], [1.082, 2.885, 19.71], [9.583, 9.858, 17.362], [0.656, 9.866, 25.082], [-0.411, 6.246, 21.166], [8.275, 8.122, 15.541], [7.578, 2.793, 21.398], [4.767, 6.62, 20.873], [5.899, 6.367, 25.085], [7.441, 0.937, 19.546], [4.126, 1.625, 16.075], [0.971, 8.115, 23.266], [8.714, 9.87, 25.033], [8.71, 6.375, 25.04], [4.303, 9.89, 17.707], [2.306, 4.554, 19.736], [4.751, 1.118, 24.654], [3.501, 4.625, 23.072], [7.343, 6.371, 23.563], [7.396, 6.291, 17.804], [8.663, 7.878, 17.596], [3.501, 1.118, 23.067], [6.226, 4.62, 23.27], [8.906, 8.18, 20.946], [6.225, 1.119, 23.269], [2.28, 6.437, 21.352], [3.457, 6.378, 25.03], [7.552, 6.453, 21.341], [2.164, 8.108, 19.275], [4.755, 4.619, 24.657], [3.633, 1.096, 20.964], [6.225, 8.12, 23.272], [6.326, 2.89, 19.72], [0.974, 1.118, 23.265], [8.753, 1.119, 23.079], [8.713, 2.869, 25.034], [5.9, 9.87, 25.085], [0.971, 4.622, 23.26], [2.089, 9.867, 23.549], [3.458, 9.87, 25.022], [3.38, 8.19, 20.938], [5.963, 9.902, 19.012], [-0.492, 1.117, 24.66], [8.752, 4.622, 23.08], [4.75, 8.119, 24.658], [-0.38, 9.822, 20.698], [-0.491, 4.618, 24.661], [2.847, 7.856, 15.649], [-0.494, 8.116, 24.664], [2.397, 9.902, 21.496], [0.655, 6.364, 25.084], [7.74, 9.843, 21.527], [0.656, 2.871, 25.076], [2.262, 2.719, 21.421], [4.777, 9.754, 20.636], [3.82, 4.716, 20.97], [2.091, 6.369, 23.552], [7.341, 9.869, 23.561], [3.458, 2.87, 25.021], [1.168, 6.249, 19.307], [5.899, 2.869, 25.081], [5.215, 7.761, 18.355], [-0.386, 3.023, 21.23], [7.343, 2.869, 23.56], [8.894, 1.008, 21.002], [2.09, 2.871, 23.547], [4.809, 2.85, 21.172], [-0.469, 7.704, 19.127], [8.753, 8.116, 23.079], [2.221, 1.105, 19.485], [6.363, 6.341, 19.576], [8.621, 1.319, 17.725], [3.5, 8.118, 23.069], [1.882, 5.606, 17.488], [9.424, 9.942, 15.128], [3.57, 4.189, 15.826], [0.778, 9.794, 18.908], [9.532, 6.528, 14.818], [9.887, 2.859, 17.062], [5.102, 9.509, 15.354], [-0.472, 1.443, 19.246], [2.473, 2.175, 13.676], [3.931, 3.315, 14.108], [7.75, 4.605, 19.676], [5.144, 8.454, 12.826], [5.771, 2.229, 14.282], [3.279, 4.794, 13.325], [7.496, 8.392, 19.373], [-0.395, 3.293, 13.33], [8.678, 4.613, 17.543], [4.446, 8.228, 16.606], [9.827, 6.388, 16.87], [9.656, 2.95, 15.06], [8.426, 1.44, 15.575], [3.22, 1.132, 17.584], [7.423, 8.926, 11.268], [1.256, 4.449, 13.019], [7.632, 0.941, 10.22], [7.341, 9.999, 14.188], [6.991, 10.399, 17.287], [8.635, 4.526, 15.27], [4.836, 1.401, 19.061], [1.006, 4.079, 15.37], [6.44, 8.366, 14.252], [6.168, 0.834, 15.675], [2.456, 10.161, 14.418], [9.112, 4.659, 21.02], [5.822, 0.572, 11.994], [7.269, 2.87, 17.823]]}, "run_times": ["melt and quench of 2 cells with the learned potential PET-MAD, 64 runs (180 atoms): 2,372 to 5,645 s each on 4 vCPUs (AMD EPYC, Intel Xeon).", "r²SCAN relaxation, 128 runs (180 atoms): 135 to 1,018 s each on 16 vCPUs (AMD EPYC, Intel Xeon).", "HSE06 single point, 4 runs (180 atoms): 771 to 895 s each on 16 vCPUs (AMD EPYC)."]}